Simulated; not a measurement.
{"formula": "C22H12Cl2", "space_group": "P2_1/c", "property": "orbital make-up of the electronic states", "method": {"name": "r²SCAN+rVV10, with Löwdin's projections of the states", "program": "our DFT code", "known_error": "In our tests on 61 crystals, our DFT code and VASP agreed within 0.05 eV on a centre and 1 point on a share nine times in ten, but another choice of orbitals often changes a share by 10 to 60% of itself, and typically moves a centre by 0.1 eV, or by 0.3 for an early metal's d and 0.7 for a metal's p."}, "notes": ["Our DFT code projects the states on free atoms' orbitals, made orthogonal by Löwdin's method, and our own script averages over energy, so counts and shares are approximate.", "A shell's centre is the mean energy of the middle 80% of its filled states, over all its element's atoms, and its marks are the means around their 10% and 90% points. Its count includes its share of the bonds, so a formally empty shell has one too.", "Energies are from the valence-band top, and states are counted down to −12 eV, or −17 for C 2p and Cl 3p. A shell may have gaps between its marks, so its centre is a mean and needn't be a level. Weight in a distant band can pull a mark far out, and the centre too.", "The shares of the highest filled and the lowest empty state are means over any states that are degenerate with them. Those within 0.3 eV can differ, since a flatter band nearby can outweigh that state.", "The rest of the states lies in shells that aren't named, such as most elements' outer s, or in no orbital, as between the atoms."], "caution": "The crystal's structure or ground state is in some doubt; see the notes after the results.", "structure": {"cell": {"a": 8.613, "b": 4.978, "c": 17.168, "beta": 97.62}, "sites": [["C", "4e", -0.0003, 0.0893, 0.1146], ["C", "4e", 0.0026, 0.7056, 0.9418], ["C", "4e", 0.1332, 0.5599, 0.6387], ["C", "4e", 0.1354, 0.5488, 0.9658], ["C", "4e", 0.1358, 0.7327, 0.1961], ["C", "4e", 0.139, 0.1537, 0.5228], ["C", "4e", 0.2692, 0.5892, 0.2185], ["C", "4e", 0.273, 0.1922, 0.0476], ["C", "4e", 0.2742, 0.5059, 0.6043], ["C", "4e", 0.4083, 0.643, 0.1847], ["C", "4e", 0.4106, 0.6606, 0.6295], ["H", "4e", 0.0289, 0.6906, 0.2211], ["H", "4e", 0.1065, 0.5469, 0.3603], ["H", "4e", 0.2707, 0.0699, 0.7618], ["H", "4e", 0.3792, 0.2309, 0.022], ["H", "4e", 0.4837, 0.1195, 0.8966], ["H", "4e", 0.5125, 0.5256, 0.2036], ["Cl", "4e", 0.3026, 0.6043, 0.9219]], "relaxed_in": "r²SCAN+rVV10", "starting_structure": "a measured one from the Crystallography Open Database"}, "values": {"filled_shells": {"C 2p": {"electrons_per_atom": 3.0, "centre_eV": null, "lower_mark_eV": null, "upper_mark_eV": -2.3}, "H 1s": {"electrons_per_atom": 0.7, "centre_eV": -6.87, "lower_mark_eV": -10.6, "upper_mark_eV": -4.1}, "Cl 3p": {"electrons_per_atom": 5.1, "centre_eV": -4.64, "lower_mark_eV": -8.0, "upper_mark_eV": -3.0}}, "shares_within_0.3_eV_of_the_valence_band_top_percent": {"C 2p": 94, "Cl 3p": 5, "the rest": 1}, "shares_within_0.3_eV_of_the_conduction_band_bottom_percent": {"C 2p": 94, "Cl 3p": 3, "the rest": 3}, "shares_of_the_highest_filled_state_percent": {"C 2p": 94, "Cl 3p": 4, "the rest": 1}, "shares_of_the_lowest_empty_state_percent": {"C 2p": 94, "Cl 3p": 3, "the rest": 3}}, "ground_state": {"method": "r²SCAN+rVV10", "program": "our DFT code", "energy_above_hull_meV_per_atom": 174, "magnetic_order": "none"}, "notes_on_the_results": {"notes": ["Part of C 2p lies far down, among the s bands, which pull its lower mark down to −12.5 eV, and can pull its centre too, which comes out at −6.41 eV, so neither is given as a value.", "The remaining notes are on the crystal's structure and ground state.", "In our tests on crystals of molecules, so narrow a gap in r²SCAN+rVV10 was typically 25 to 40% narrower than HSE06's, which may itself be too narrow."]}, "run_times": {"this_property": ["Our DFT code, r²SCAN+rVV10 single point with density of states (72 atoms, 72 k-points, 308-point k-mesh for the density of states): 7.1 min on 16 vCPUs (Intel Xeon)."]}}